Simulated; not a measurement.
{"formula": "Na4MnPu3S8", "space_group": "R-3m", "property": "relaxed structure and formation energy", "method": {"name": "r²SCAN", "program": "dft", "known_error": "On compounds of Pa to Cm in our tests, with or without rVV10, it missed over 50 measured formation enthalpies by 0.07 to 0.08 eV per atom and 147 volumes by 2.2% on average."}, "notes": ["A learned potential took the relaxation's first steps, and DFT finished it. No distortion of lower symmetry was looked for, except any that an order of spins or orbitals brings, so the crystal may be unstable against one.", "The values with spin–orbit coupling rest on a further run, with no atom moved and the spins started along c. All the others leave it out. With Pa to Cm we haven't tested the coupling's effect on the formation energy against measurement, and it can differ much between functionals and between programs.", "The hull is built from a list of measured and predicted phases of these elements, in the same method. Most of those were relaxed by a learned potential and then loosely by DFT, which in a few left the potential's cell as it was.", "In our tests the cohesive energies of 22 transition metals missed by 0.4 eV per atom on average, and a compound carries its elements' errors in proportion.", "In our tests the cohesive energies of Th to Cm missed by up to 1 eV per atom.", "The density takes Pu's mass number as 244.", "The states at the Fermi level are averaged over about 0.1 eV.", "A label such as Na1 counts that element's sites, in the structure's order.", "Our list of phases has no other structure of this formula, so none was compared.", "A partly filled 5f shell has several states in r²SCAN, and a calculation can end in one that is up to 0.1 eV per atom above the lowest, with another gap and another ranking of the magnetic orders.", "The moments on plutonium are the spins alone, without the orbital moment, which opposes the spin and is usually as large or larger. The real moments on plutonium, and their order, may be quite different, or they may vanish. With five 5f electrons plutonium's real moment is about 1 μB at most, and with six it is zero, so a larger spin here doesn't mean a larger real moment.", "Plutonium has no stable isotope, so this crystal is radioactive.", "Without a U, r²SCAN can turn an insulating sulfide or selenide with moments into a metal, as r²SCAN did GaV₄S₈ in our tests, though most such metals had no gap in HSE06 either.", "r²SCAN can give a metal moments that are too large, or that the real one lacks, and can choose the wrong order."], "caution": "Some of these results are doubtful; see the notes after them.", "values": {"formation_energy_eV_per_atom": -1.739, "energy_above_hull_meV_per_atom": 6, "cohesive_energy_eV_per_atom": 4.29, "band_gap_eV": 0.0, "states_at_fermi_level_per_eV_per_atom": 0.5, "unenhanced_sommerfeld_coefficient_mJ_per_K2_per_mol_of_atoms": 1.17, "density_g_per_cm3": 5.21, "volume_Å3_per_atom": 22.62, "magnetic_order": "ferrimagnetic", "kind_of_order_is_decided_in_this_method": false, "net_moment_μB_per_formula_unit": 9.0, "formation_energy_with_spin_orbit_eV_per_atom": -1.737, "band_gap_with_spin_orbit_eV": 0.0, "states_at_fermi_level_with_spin_orbit_per_eV_per_atom": 0.61, "dimensions_of_bonding": 3, "is_polar": false, "nearest_neighbours_Å": {"Mn–S": 2.68, "Pu–S": 2.76, "Na–S": 2.89}, "neighbours": {"Na1": "6 S at 2.98 Å [NaS₆ octahedron, angles 87 to 93°]", "Na2": "6 S (2 at 2.89 and 4 at 2.91 Å) [NaS₆ octahedron, angles 84 to 96°]", "Mn": "6 S at 2.68 Å [MnS₆ octahedron]", "Pu": "6 S (4 at 2.76 and 2 at 2.77 Å) [PuS₆ octahedron, angles 84 to 96°]", "S1": "3 Pu at 2.77 Å and 3 Na at 2.89 Å", "S2": "1 Mn at 2.68 Å, 2 Pu at 2.76 Å and 3 Na (2 at 2.91 and 1 at 2.98 Å)"}, "shortest_distances_of_other_pairs_Å": {"Na–Na": 3.98, "Mn–Pu": 3.98, "Pu–Pu": 3.98}, "lowest_mixture_of_other_formulas": [{"formula": "NaPuS2", "space_group": "R-3m", "share_of_atoms": 0.5, "formation_energy_eV_per_atom": -1.938, "structure_is_by_analogy": true}, {"formula": "Na2PuS3", "space_group": "C2/m", "share_of_atoms": 0.375, "formation_energy_eV_per_atom": -1.695, "structure_is_by_analogy": true}, {"formula": "MnS", "space_group": "F-43m", "share_of_atoms": 0.125, "formation_energy_eV_per_atom": -1.12, "structure_is_from": "the Materials Project"}], "energy_above_that_mixture_meV_per_atom": 6}, "structure": {"cell": {"a": 7.969, "c": 19.742}, "sites": [["Na", "3a", 0, 0, 0], ["Na", "9e", 0.5, 0, 0], ["Mn", "3b", 0, 0, 0.5], ["Pu", "9d", 0.5, 0, 0.5], ["S", "6c", 0, 0, 0.245], ["S", "18h", 0.1623, 0.8377, 0.5744]], "relaxed_in": "r²SCAN", "before_relaxation": {"source": "a calculated one from the Alexandria database", "space_group": "R-3m", "cell": {"a": 7.919, "c": 19.81}, "sites": [["Na", "3a", 0, 0, 0], ["Na", "9e", 0.5, 0, 0], ["Mn", "3b", 0, 0, 0.5], ["Pu", "9d", 0.5, 0, 0.5], ["S", "6c", 0, 0, 0.2425], ["S", "18h", 0.1615, 0.8385, 0.5733]]}}, "notes_on_the_results": {"notes": ["Through its 6 S, Na1 shares edges with 6 Na and 6 Pu, and corners with 6 Mn. Through its 6 S, Na2 shares edges with 6 Na, 2 Mn and 4 Pu, and corners with 6 Pu. Through its 6 S, Mn shares edges with 6 Na and 6 Pu, and corners with 6 Na. Through its 6 S, Pu shares edges with 6 Na, 2 Mn and 4 Pu, and corners with 6 Na.", "The formation energy is relative to bcc Na, antiferromagnetic δ-Mn (lower in r²SCAN than its usual form), distorted δ-Pu (not its usual form, antiferromagnetic in r²SCAN, unlike the real metal) and orthorhombic S₈.", "The MnS in the mixture lies 45 meV per atom below its usual form, which is in space group Fm-3m (COD 9008675).", "The magnetic order is undecided, since the lowest states are too close to rank with confidence.", "The Mn ions lie on a symmetry axis and, by a rough count from the net moment, may have their d level partly filled. Uniform strains that split it led to no clearly lower state, but no run started from a Jahn–Teller distortion that alternates from ion to ion. So r²SCAN could have missed a gap that needs such a distortion, or an order of the orbitals or charges.", "Any gap is under 0.05 eV. Its Fermi level lies less than 0.1 eV below a gap of about 0.4 eV, with 1 hole between them for every 16 atoms. r²SCAN puts the filled 5f levels of plutonium too high and the empty ones too low, which can close a gap, and then makes its magnetic order unreliable."]}, "run_times": {"relaxation_and_ground_state": ["The learned potential PET-OMat, first guess at the structure, which DFT may not use (16 atoms): 7 s on 4 vCPUs (AMD EPYC).", "r²SCAN single point, 3 runs (16 atoms, spin-polarised): from 58 s to 77 s (both of those: 4×4×4 k-mesh, light settings) on 4 vCPUs (Intel Xeon), summing to 3.3 min.", "r²SCAN single point, 21 runs (spin-polarised): from 17 s (16 atoms, 5×5×5 k-mesh, light settings) to 6.9 min (64 atoms, 64 k-points, light settings) on 16 vCPUs (Intel Xeon), summing to 33 min.", "r²SCAN relaxation (16 atoms, 5×5×5 k-mesh, spin-polarised, 5 steps): 2.2 min on 16 vCPUs (Intel Xeon).", "r²SCAN single point with band energies, 2 runs (16 atoms, 784 k-points, spin-polarised): 1.7 min (bands at 26 k-points) and 2.4 min (bands at 90 k-points) on 16 vCPUs (Intel Xeon).", "r²SCAN single point with density of states (16 atoms, 4×4×4 k-mesh, 8×8×8 k-mesh for the density of states, spin-polarised): 36 s on 16 vCPUs (Intel Xeon).", "r²SCAN+SOC single point with density of states (16 atoms, 4×4×4 k-mesh, 8×8×8 k-mesh for the density of states): 4.5 min on 16 vCPUs (Intel Xeon).", "Together these used 12 vCPU-hours."]}}